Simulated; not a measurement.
{"formula": "Ag2HgSiTe4", "space_group": "I-42m", "property": "Raman spectrum", "method": {"name": "harmonic modes at Γ, from force constants by displacements in r²SCAN+rVV10, and Born charges and Raman tensors by perturbation theory in r²SCAN, with Placzek's formula for a powder's areas at 532 nm and 300 K, off resonance", "program": "The DFT code, with our own scripts for the modes, their symmetries and their areas", "known_error": "In our tests on 40 insulators, half of 110 measured Raman lines were met within 1.4%, and nine in ten within 7%."}, "notes": ["Strongest means of largest area. Widths aren't calculated, and a narrow line may stand taller.", "Only a few kinds of bond are examined in naming a mode's motion, so it may also stretch others.", "Polar modes are given at their transverse frequencies, with only the Raman area that is scattered within about 15 cm⁻¹ of those. Their longitudinal and oblique waves scatter at other frequencies, and are left out of the lines, the total and the shares.", "The values leave out spin–orbit coupling.", "The remaining notes are on the crystal's structure and ground state.", "r²SCAN+rVV10 puts Cu's and Ag's filled d levels too high, so such a compound's gap is typically 0.6 to 1.1 eV too narrow, and can close.", "With spin–orbit coupling a gap in r²SCAN+rVV10 is usually too narrow, so it needn't be nearer the real one than the gap without."], "caution": "Some of these results are doubtful; see the notes after them.", "values": {"lines_allowed_by_symmetry": 14, "strongest_line_cm-1": null, "strongest_line_percent_of_area": null, "strongest_line_efficiency_1e-9_per_cm_per_sr": null, "total_efficiency_1e-9_per_cm_per_sr": null, "lines": [{"frequency_cm-1": 17, "symmetry": "E", "area_percent_of_strongest": null, "kinetic_energy_and_motion": "Hg 40%, Te 32%, Ag 28%"}, {"frequency_cm-1": 33, "symmetry": "B1", "area_percent_of_strongest": null, "kinetic_energy_and_motion": "Ag 68%, Te 32%"}, {"frequency_cm-1": 41, "symmetry": "B2", "area_percent_of_strongest": null, "kinetic_energy_and_motion": "Hg 62%, Te 27%"}, {"frequency_cm-1": 58, "symmetry": "E", "area_percent_of_strongest": null, "kinetic_energy_and_motion": "Ag 53%, Te 41%"}, {"frequency_cm-1": 97, "symmetry": "E", "area_percent_of_strongest": null, "kinetic_energy_and_motion": "Te 38%, Hg 34%, Ag 27%"}, {"frequency_cm-1": 114, "symmetry": "B2", "area_percent_of_strongest": null, "kinetic_energy_and_motion": "Ag 71%, Te 26%"}, {"frequency_cm-1": 123, "symmetry": "A1", "area_percent_of_strongest": null, "kinetic_energy_and_motion": "Te 100%"}, {"frequency_cm-1": 129, "symmetry": "B2", "area_percent_of_strongest": null, "kinetic_energy_and_motion": "Te 83%, Hg 16%"}, {"frequency_cm-1": 134, "symmetry": "E", "area_percent_of_strongest": null, "kinetic_energy_and_motion": "Te 63%, Ag 31%"}, {"frequency_cm-1": 142, "symmetry": "E", "area_percent_of_strongest": null, "kinetic_energy_and_motion": "Te 62%, Ag 38%"}, {"frequency_cm-1": 149, "symmetry": "A1", "area_percent_of_strongest": null, "kinetic_energy_and_motion": "Te 100%"}, {"frequency_cm-1": 158, "symmetry": "B1", "area_percent_of_strongest": null, "kinetic_energy_and_motion": "Te 68%, Ag 32%"}, {"frequency_cm-1": 321, "symmetry": "E", "area_percent_of_strongest": null, "kinetic_energy_and_motion": "Si 89%; stretches Si–Te"}, {"frequency_cm-1": 350, "symmetry": "B2", "area_percent_of_strongest": null, "kinetic_energy_and_motion": "Si 89%; stretches Si–Te"}], "optical_modes_by_where_symmetry_allows_them": {"Raman": "2A1 + 2B1", "Raman and infrared": "4B2 + 6E", "neither Raman nor infrared": "A2"}, "mean_electronic_permittivity": null}, "structure": {"cell": {"a": 6.278, "c": 12.58}, "sites": [["Ag", "4d", 0, 0.5, 0.25], ["Hg", "2a", 0, 0, 0], ["Si", "2b", 0, 0, 0.5], ["Te", "8i", 0.2271, 0.2271, 0.378]], "relaxed_in": "r²SCAN+rVV10", "starting_structure": "a calculated one, made by putting other elements into a structure from the Materials Project or the Crystallography Open Database and relaxing it with the learned potential PET-OMat"}, "ground_state": {"method": "r²SCAN+rVV10", "program": "dft", "energy_above_hull_meV_per_atom": 15, "magnetic_order": "none"}, "notes_on_the_results": {"notes": ["In r²SCAN+rVV10 the crystal has almost no gap, so any laser would be in resonance.", "In r²SCAN+rVV10 the least direct gap is only 0.23 eV, under our limit of 0.3 eV, below which the response to a field may not be converged.", "In r²SCAN+rVV10 the least direct gap is only 0.23 eV, under our limit of 0.7 eV, below which a response of third order depends strongly on the gap, and may not be converged. So the lines' areas, the permittivity and any longitudinal frequency are unsettled, and nothing that rests on them counts as a value.", "Its lines under 50 cm⁻¹ aren't counted among the strongest, in the shares or in the efficiencies. They lie close to the laser's own line, and their areas go nearly as the inverse square of an unsure frequency. As calculated, and in percent of the strongest line above 50 cm⁻¹, those areas are 10 at 17, 26 at 33 and 133 at 41 cm⁻¹.", "By the unsettled areas, the line of largest area above 50 cm⁻¹, at 149 cm⁻¹ and of symmetry A1, has an efficiency of 42325 × 10⁻⁹ per cm and steradian, and 53% of the area of all the transverse lines above 50 cm⁻¹. Together, they have 79849 × 10⁻⁹ per cm and steradian.", "In the vibration at 149 cm⁻¹, with the largest move of an atom taken as 0.1 Å, the first-order changes of length include +0.10 Å for Si–Te (2.53 Å long) and −0.05 Å for Ag–Te (2.75 Å long).", "With a least direct gap of only 0.23 eV in r²SCAN+rVV10, the Raman strengths are rough, and in our test a gap of 1.2 eV gave ZnO the wrong strongest line. They grow fast as a gap narrows, so any error in the gap shows in them, and a laser of 2.33 eV that is near the real gap, or above it, gives other strengths, by resonance.", "The lowest frequency is too near zero to tell whether the crystal would distort, since for such a vibration a real one under 20 cm⁻¹ can't be told from an imaginary one.", "A separate calculation of its harmonic spectrum, by frozen waves, found no imaginary mode at its own wavevectors."]}, "run_times": {"this_property": ["r²SCAN+rVV10 finite-difference Γ-point phonons with their ground state, 2 runs (8 atoms): 52 s (147 k-points) and 3.1 min (600 k-points) on 16 vCPUs (AMD EPYC).", "r²SCAN DFPT permittivity and Born charges with their ground state (8 atoms, 147 k-points, 10×10×10 k-mesh for the density and further k-points of its own for the field's response): 61 s on 16 vCPUs (AMD EPYC).", "r²SCAN DFPT Raman tensors and χ⁽²⁾ with their ground state (8 atoms, 4×4×4 k-mesh, 7×7×7 k-mesh for the density and further k-points of its own for the field's response): 26 min on 16 vCPUs (AMD EPYC).", "Together these used 8.2 vCPU-hours."]}}